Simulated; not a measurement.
{"formula": "HfV2O6", "space_group": "Cm", "property": "a calculation that gave no result", "of": {"calculation": "magnetocrystalline anisotropy", "settings": {"functional": "r2SCAN", "self-consistent": false}}, "method": {"name": "magnetocrystalline anisotropy, for the crystal as relaxed in r²SCAN+U (U = 1 eV on V)", "program": "dft"}, "notes": ["The remaining notes are on the crystal's structure and ground state.", "r²SCAN+U can choose the wrong magnetic order, or give one to a crystal that really has none.", "A U can give moments to a compound with one d electron that really has none, as it does the metal SrVO₃, and VO₂, whose ions really pair."], "structure": {"cell": {"a": 9.669, "b": 3.629, "c": 6.523, "beta": 118.2}, "sites": [["Hf", "2a", 0, 0, 0], ["V", "2a", 0.163, 0, 0.608], ["V", "2a", 0.7994, 0, 0.3558], ["O", "2a", 0.0107, 0, 0.6846], ["O", "2a", 0.2335, 0, 0.3482], ["O", "2a", 0.3464, 0, 0.8814], ["O", "2a", 0.6282, 0, 0.0634], ["O", "2a", 0.7077, 0, 0.5732], ["O", "2a", 0.9496, 0, 0.2752]], "relaxed_in": "r²SCAN+U (U = 1 eV on V)", "starting_structure": "a calculated one from the Alexandria database"}, "ground_state": {"method": "r²SCAN+U", "program": "dft", "energy_above_hull_meV_per_atom": 70, "magnetic_order": "antiferromagnetic"}, "notes_on_the_results": {"notes": ["The anisotropy is not settled, since second variation couldn't be solved, and self-consistent runs alone aren't made for an order of so low a symmetry. The finest k-mesh has 96 points, with a smearing of 0.05 eV.", "The remaining notes are on the crystal's structure and ground state.", "Another structure of this formula, one from Alexandria in space group C2/m, lies 13 meV per atom below the crystal."]}, "run_times": {"this_calculation": ["r²SCAN single point with force-theorem magnetic anisotropy, stopped by an error (18 atoms, 48 k-points, spin-polarised): 42 s on 16 vCPUs (AMD EPYC).", "r²SCAN single point, 2 runs (18 atoms, spin-polarised): 17 s (48 k-points) and 33 s (96 k-points) on 16 vCPUs (AMD EPYC).", "pymatgen, Ewald sums of magnetic dipoles: 1 s on 4 vCPUs (Intel Xeon).", "Together these used 25 vCPU-minutes."]}}